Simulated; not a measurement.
{"series": "on amorphous Si₂N₂O with 1.7 NH₂, 3.4 OH and 3.4 NH per nm²: HY replaces a surface NH₂ with Y, releasing NH₃", "what_changes": "the molecule HY", "about": "These values are gathered from the members' own records, and the series may have further members that aren't given here. A pair of members is compared in the methods that have both. The methods disagree on it if two put it in opposite orders, each by more than any stated margin, and it's otherwise too close to tell if one is within that margin. Signs are counted likewise. A percentage is null where the mean size is within the margin. Agreement between methods doesn't show that they're right.", "quantities": [{"quantity": "the barrier from the lowest earlier minimum on the surface to the saddle, in eV", "methods_and_checks": ["Plane-wave PAW DFT on slabs in VASP 6.6.1, with no zero-point terms. A learned potential proposed the structures, r²SCAN+rVV10 converged them, and any other method is a single point on those. This sort of step hasn't been checked against measurements. Where 17 of our saddles' energies from the gas were set against experiments, mostly for small molecules on silicon and metals, r²SCAN+rVV10 was off by 0.38 eV on average (70% of their mean size), and too low in 16. On the same structures the error was 0.30 eV (55%) in rev-vdW-DF2, 0.28 eV (51%) in RPBE. These checks, and any counts of repeated searches, are from calculations in our DFT code, another code. On our DFT code's structures for 81 cases, VASP's barriers and energies differed from that code's by a mean 0.016 eV in r²SCAN+rVV10 (1.4% of their mean size), by 0.009 eV or less in HSE06-D3(BJ) and RPBE (under 1%), and by 0.031 eV in rev-vdW-DF2 (3%). In the 38 quickest of 64 cases that were repeated whole, r²SCAN+rVV10's values differed by a median 0.013 eV (1%). But three of those searches ended with another path or site, and had values up to fourfold, or 1.5 eV, apart. RPBE has no dispersion term, so can put a state that dispersion binds, as it does a large adsorbed molecule, far too high. The methods' agreement is therefore also counted without it."], "members": [{"member": "HCOOH", "note": "It lies at whichever site of one amorphous patch its own search chose, so a difference from another member can be that of their sites.", "r²SCAN+rVV10": 0.69, "HSE06-D3(BJ)": 0.8, "rev-vdW-DF2": 0.79, "RPBE": 0.97}, {"member": "H₂O", "note": "It lies at whichever site of one amorphous patch its own search chose, so a difference from another member can be that of their sites.", "r²SCAN+rVV10": 1.23, "HSE06-D3(BJ)": 1.32, "rev-vdW-DF2": 1.15, "RPBE": 1.25}, {"member": "H₂S", "note": "Its own record lists a doubt. It lies at whichever site of one amorphous patch its own search chose, so a difference from another member can be that of their sites.", "r²SCAN+rVV10": 0.47, "HSE06-D3(BJ)": 0.51, "rev-vdW-DF2": 0.47, "RPBE": 0.73}, {"member": "MeOH", "note": "It lies at whichever site of one amorphous patch its own search chose, so a difference from another member can be that of their sites.", "r²SCAN+rVV10": 1.3, "HSE06-D3(BJ)": 1.36, "rev-vdW-DF2": 1.25, "RPBE": 1.58}, {"member": "N₂H₄", "note": "It lies at whichever site of one amorphous patch its own search chose, so a difference from another member can be that of their sites.", "r²SCAN+rVV10": 1.46, "HSE06-D3(BJ)": 1.54, "rev-vdW-DF2": 1.39, "RPBE": 1.56}, {"member": "aniline", "note": "Its own record lists a doubt. It lies at whichever site of one amorphous patch its own search chose, so a difference from another member can be that of their sites.", "r²SCAN+rVV10": 1.6, "HSE06-D3(BJ)": 1.65, "rev-vdW-DF2": 1.54, "RPBE": 1.91}], "agreement": {"margin": 0.03, "all methods but RPBE": {"on_each_member's_sign": {"agree": 6, "disagree": 0}, "on_each_pair's_order": {"agree": 15, "disagree": 0}}, "all methods": {"on_each_member's_sign": {"agree": 6, "disagree": 0}, "on_each_pair's_order": {"agree": 14, "disagree": 0, "too_close_to_tell": 1}}, "HSE06-D3(BJ) against r²SCAN+rVV10": {"on_each_member's_sign": {"agree": 6, "disagree": 0}, "on_each_pair's_order": {"agree": 15, "disagree": 0}, "mean_difference": 0.0717, "mean_absolute_difference_as_percent_of_the_mean_size": 6.4, "mean_absolute_difference_in_changes_between_members_as_percent_of_their_mean_size": 6.1}, "rev-vdW-DF2 against r²SCAN+rVV10": {"on_each_member's_sign": {"agree": 6, "disagree": 0}, "on_each_pair's_order": {"agree": 15, "disagree": 0}, "mean_difference": -0.0267, "mean_absolute_difference_as_percent_of_the_mean_size": 5.3, "mean_absolute_difference_in_changes_between_members_as_percent_of_their_mean_size": 13.9}, "RPBE against r²SCAN+rVV10": {"on_each_member's_sign": {"agree": 6, "disagree": 0}, "on_each_pair's_order": {"agree": 14, "disagree": 0, "too_close_to_tell": 1}, "mean_difference": 0.208, "mean_absolute_difference_as_percent_of_the_mean_size": 18.5, "mean_absolute_difference_in_changes_between_members_as_percent_of_their_mean_size": 25.0}}}, {"quantity": "the largest rise on the whole way from the reactants to the products, any desorption included, in eV", "methods_and_checks": ["Plane-wave PAW DFT on slabs in VASP 6.6.1, with no zero-point terms. A learned potential proposed the structures, r²SCAN+rVV10 converged them, and any other method is a single point on those. This sort of step hasn't been checked against measurements. Where 17 of our saddles' energies from the gas were set against experiments, mostly for small molecules on silicon and metals, r²SCAN+rVV10 was off by 0.38 eV on average (70% of their mean size), and too low in 16. On the same structures the error was 0.30 eV (55%) in rev-vdW-DF2, 0.28 eV (51%) in RPBE. These checks, and any counts of repeated searches, are from calculations in our DFT code, another code. On our DFT code's structures for 81 cases, VASP's barriers and energies differed from that code's by a mean 0.016 eV in r²SCAN+rVV10 (1.4% of their mean size), by 0.009 eV or less in HSE06-D3(BJ) and RPBE (under 1%), and by 0.031 eV in rev-vdW-DF2 (3%). In the 38 quickest of 64 cases that were repeated whole, r²SCAN+rVV10's values differed by a median 0.013 eV (1%). But three of those searches ended with another path or site, and had values up to fourfold, or 1.5 eV, apart. RPBE has no dispersion term, so can put a state that dispersion binds, as it does a large adsorbed molecule, far too high. The methods' agreement is therefore also counted without it."], "members": [{"member": "HCOOH", "note": "It lies at whichever site of one amorphous patch its own search chose, so a difference from another member can be that of their sites.", "r²SCAN+rVV10": 0.69, "HSE06-D3(BJ)": 0.8, "rev-vdW-DF2": 0.79, "RPBE": 0.97}, {"member": "H₂O", "note": "It lies at whichever site of one amorphous patch its own search chose, so a difference from another member can be that of their sites.", "r²SCAN+rVV10": 1.23, "HSE06-D3(BJ)": 1.32, "rev-vdW-DF2": 1.15, "RPBE": 1.25}, {"member": "H₂S", "note": "Its own record lists a doubt. It lies at whichever site of one amorphous patch its own search chose, so a difference from another member can be that of their sites.", "r²SCAN+rVV10": 0.47, "HSE06-D3(BJ)": 0.51, "rev-vdW-DF2": 0.47, "RPBE": 0.73}, {"member": "MeOH", "note": "It lies at whichever site of one amorphous patch its own search chose, so a difference from another member can be that of their sites.", "r²SCAN+rVV10": 1.3, "HSE06-D3(BJ)": 1.36, "rev-vdW-DF2": 1.25, "RPBE": 1.58}, {"member": "N₂H₄", "note": "It lies at whichever site of one amorphous patch its own search chose, so a difference from another member can be that of their sites.", "r²SCAN+rVV10": 1.46, "HSE06-D3(BJ)": 1.54, "rev-vdW-DF2": 1.39, "RPBE": 1.56}, {"member": "aniline", "note": "Its own record lists a doubt. It lies at whichever site of one amorphous patch its own search chose, so a difference from another member can be that of their sites.", "r²SCAN+rVV10": 1.6, "HSE06-D3(BJ)": 1.65, "rev-vdW-DF2": 1.54, "RPBE": 2.06}], "agreement": {"margin": 0.03, "all methods but RPBE": {"on_each_member's_sign": {"agree": 6, "disagree": 0}, "on_each_pair's_order": {"agree": 15, "disagree": 0}}, "all methods": {"on_each_member's_sign": {"agree": 6, "disagree": 0}, "on_each_pair's_order": {"agree": 14, "disagree": 0, "too_close_to_tell": 1}}, "HSE06-D3(BJ) against r²SCAN+rVV10": {"on_each_member's_sign": {"agree": 6, "disagree": 0}, "on_each_pair's_order": {"agree": 15, "disagree": 0}, "mean_difference": 0.0717, "mean_absolute_difference_as_percent_of_the_mean_size": 6.4, "mean_absolute_difference_in_changes_between_members_as_percent_of_their_mean_size": 6.1}, "rev-vdW-DF2 against r²SCAN+rVV10": {"on_each_member's_sign": {"agree": 6, "disagree": 0}, "on_each_pair's_order": {"agree": 15, "disagree": 0}, "mean_difference": -0.0267, "mean_absolute_difference_as_percent_of_the_mean_size": 5.3, "mean_absolute_difference_in_changes_between_members_as_percent_of_their_mean_size": 13.9}, "RPBE against r²SCAN+rVV10": {"on_each_member's_sign": {"agree": 6, "disagree": 0}, "on_each_pair's_order": {"agree": 14, "disagree": 0, "too_close_to_tell": 1}, "mean_difference": 0.233, "mean_absolute_difference_as_percent_of_the_mean_size": 20.7, "mean_absolute_difference_in_changes_between_members_as_percent_of_their_mean_size": 34.4}}}, {"quantity": "the saddle's energy from the gas, in eV", "methods_and_checks": ["Plane-wave PAW DFT on slabs in VASP 6.6.1, with no zero-point terms. A learned potential proposed the structures, r²SCAN+rVV10 converged them, and any other method is a single point on those. This sort of step hasn't been checked against measurements. Where 17 of our saddles' energies from the gas were set against experiments, mostly for small molecules on silicon and metals, r²SCAN+rVV10 was off by 0.38 eV on average (70% of their mean size), and too low in 16. On the same structures the error was 0.30 eV (55%) in rev-vdW-DF2, 0.28 eV (51%) in RPBE. These checks, and any counts of repeated searches, are from calculations in our DFT code, another code. On our DFT code's structures for 81 cases, VASP's barriers and energies differed from that code's by a mean 0.016 eV in r²SCAN+rVV10 (1.4% of their mean size), by 0.009 eV or less in HSE06-D3(BJ) and RPBE (under 1%), and by 0.031 eV in rev-vdW-DF2 (3%). In the 38 quickest of 64 cases that were repeated whole, r²SCAN+rVV10's values differed by a median 0.013 eV (1%). But three of those searches ended with another path or site, and had values up to fourfold, or 1.5 eV, apart. RPBE has no dispersion term, so can put a state that dispersion binds, as it does a large adsorbed molecule, far too high. The methods' agreement is therefore also counted without it."], "members": [{"member": "HCOOH", "note": "It lies at whichever site of one amorphous patch its own search chose, so a difference from another member can be that of their sites.", "r²SCAN+rVV10": -0.3, "HSE06-D3(BJ)": -0.14, "rev-vdW-DF2": -0.13, "RPBE": 0.69}, {"member": "H₂O", "note": "It lies at whichever site of one amorphous patch its own search chose, so a difference from another member can be that of their sites.", "r²SCAN+rVV10": 0.31, "HSE06-D3(BJ)": 0.45, "rev-vdW-DF2": 0.32, "RPBE": 0.97}, {"member": "H₂S", "note": "Its own record lists a doubt. It lies at whichever site of one amorphous patch its own search chose, so a difference from another member can be that of their sites.", "r²SCAN+rVV10": 0.05, "HSE06-D3(BJ)": 0.03, "rev-vdW-DF2": 0.06, "RPBE": 0.73}, {"member": "MeOH", "note": "It lies at whichever site of one amorphous patch its own search chose, so a difference from another member can be that of their sites.", "r²SCAN+rVV10": 0.32, "HSE06-D3(BJ)": 0.43, "rev-vdW-DF2": 0.31, "RPBE": 1.15}, {"member": "N₂H₄", "note": "It lies at whichever site of one amorphous patch its own search chose, so a difference from another member can be that of their sites.", "r²SCAN+rVV10": 0.48, "HSE06-D3(BJ)": 0.58, "rev-vdW-DF2": 0.46, "RPBE": 1.38}, {"member": "aniline", "note": "Its own record lists a doubt. It lies at whichever site of one amorphous patch its own search chose, so a difference from another member can be that of their sites.", "r²SCAN+rVV10": 0.73, "HSE06-D3(BJ)": 0.74, "rev-vdW-DF2": 0.75, "RPBE": 2.06}], "agreement": {"margin": 0.03, "all methods but RPBE": {"on_each_member's_sign": {"agree": 5, "disagree": 0, "too_close_to_tell": 1}, "on_each_pair's_order": {"agree": 14, "disagree": 0, "too_close_to_tell": 1}}, "all methods": {"on_each_member's_sign": {"agree": 4, "disagree": 1, "too_close_to_tell": 1}, "on_each_pair's_order": {"agree": 14, "disagree": 0, "too_close_to_tell": 1}}, "HSE06-D3(BJ) against r²SCAN+rVV10": {"on_each_member's_sign": {"agree": 5, "disagree": 0, "too_close_to_tell": 1}, "on_each_pair's_order": {"agree": 14, "disagree": 0, "too_close_to_tell": 1}, "mean_difference": 0.0833, "mean_absolute_difference_as_percent_of_the_mean_size": 24.7, "mean_absolute_difference_in_changes_between_members_as_percent_of_their_mean_size": 20.2}, "rev-vdW-DF2 against r²SCAN+rVV10": {"on_each_member's_sign": {"agree": 6, "disagree": 0}, "on_each_pair's_order": {"agree": 14, "disagree": 0, "too_close_to_tell": 1}, "mean_difference": 0.03, "mean_absolute_difference_as_percent_of_the_mean_size": 11.0, "mean_absolute_difference_in_changes_between_members_as_percent_of_their_mean_size": 16.1}, "RPBE against r²SCAN+rVV10": {"on_each_member's_sign": {"agree": 5, "disagree": 1}, "on_each_pair's_order": {"agree": 14, "disagree": 0, "too_close_to_tell": 1}, "mean_difference": 0.898, "mean_absolute_difference_as_percent_of_the_mean_size": 246.1, "mean_absolute_difference_in_changes_between_members_as_percent_of_their_mean_size": 67.4}}}, {"quantity": "the adsorption energy, in eV", "methods_and_checks": ["Plane-wave PAW DFT on slabs in VASP 6.6.1, with no zero-point terms. A learned potential proposed the structures, r²SCAN+rVV10 converged them, and any other method is a single point on those. This sort of step hasn't been checked against measurements. Where 17 of our saddles' energies from the gas were set against experiments, mostly for small molecules on silicon and metals, r²SCAN+rVV10 was off by 0.38 eV on average (70% of their mean size), and too low in 16. On the same structures the error was 0.30 eV (55%) in rev-vdW-DF2, 0.28 eV (51%) in RPBE. These checks, and any counts of repeated searches, are from calculations in our DFT code, another code. On our DFT code's structures for 81 cases, VASP's barriers and energies differed from that code's by a mean 0.016 eV in r²SCAN+rVV10 (1.4% of their mean size), by 0.009 eV or less in HSE06-D3(BJ) and RPBE (under 1%), and by 0.031 eV in rev-vdW-DF2 (3%). In the 38 quickest of 64 cases that were repeated whole, r²SCAN+rVV10's values differed by a median 0.013 eV (1%). But three of those searches ended with another path or site, and had values up to fourfold, or 1.5 eV, apart. RPBE has no dispersion term, so can put a state that dispersion binds, as it does a large adsorbed molecule, far too high. The methods' agreement is therefore also counted without it."], "members": [{"member": "HCOOH", "note": "It lies at whichever site of one amorphous patch its own search chose, so a difference from another member can be that of their sites.", "r²SCAN+rVV10": -0.99, "HSE06-D3(BJ)": -0.95, "rev-vdW-DF2": -0.92, "RPBE": -0.28}, {"member": "H₂O", "note": "It lies at whichever site of one amorphous patch its own search chose, so a difference from another member can be that of their sites.", "r²SCAN+rVV10": -0.92, "HSE06-D3(BJ)": -0.86, "rev-vdW-DF2": -0.83, "RPBE": -0.28}, {"member": "H₂S", "note": "Its own record lists a doubt. It lies at whichever site of one amorphous patch its own search chose, so a difference from another member can be that of their sites.", "r²SCAN+rVV10": -0.42, "HSE06-D3(BJ)": -0.47, "rev-vdW-DF2": -0.41, "RPBE": -0.01}, {"member": "MeOH", "note": "It lies at whichever site of one amorphous patch its own search chose, so a difference from another member can be that of their sites.", "r²SCAN+rVV10": -0.99, "HSE06-D3(BJ)": -0.93, "rev-vdW-DF2": -0.94, "RPBE": -0.43}, {"member": "N₂H₄", "note": "It lies at whichever site of one amorphous patch its own search chose, so a difference from another member can be that of their sites.", "r²SCAN+rVV10": -0.98, "HSE06-D3(BJ)": -0.96, "rev-vdW-DF2": -0.92, "RPBE": -0.18}, {"member": "aniline", "note": "Its own record lists a doubt. It lies at whichever site of one amorphous patch its own search chose, so a difference from another member can be that of their sites.", "r²SCAN+rVV10": -0.87, "HSE06-D3(BJ)": -0.92, "rev-vdW-DF2": -0.78, "RPBE": 0.15}], "agreement": {"margin": 0.03, "all methods but RPBE": {"on_each_member's_sign": {"agree": 6, "disagree": 0}, "on_each_pair's_order": {"agree": 9, "disagree": 1, "too_close_to_tell": 5}}, "all methods": {"on_each_member's_sign": {"agree": 4, "disagree": 1, "too_close_to_tell": 1}, "on_each_pair's_order": {"agree": 6, "disagree": 3, "too_close_to_tell": 6}}, "HSE06-D3(BJ) against r²SCAN+rVV10": {"on_each_member's_sign": {"agree": 6, "disagree": 0}, "on_each_pair's_order": {"agree": 9, "disagree": 1, "too_close_to_tell": 5}, "mean_difference": 0.0133, "mean_absolute_difference_as_percent_of_the_mean_size": 5.4, "mean_absolute_difference_in_changes_between_members_as_percent_of_their_mean_size": 27.5}, "rev-vdW-DF2 against r²SCAN+rVV10": {"on_each_member's_sign": {"agree": 6, "disagree": 0}, "on_each_pair's_order": {"agree": 12, "disagree": 0, "too_close_to_tell": 3}, "mean_difference": 0.0617, "mean_absolute_difference_as_percent_of_the_mean_size": 7.2, "mean_absolute_difference_in_changes_between_members_as_percent_of_their_mean_size": 16.2}, "RPBE against r²SCAN+rVV10": {"on_each_member's_sign": {"agree": 4, "disagree": 1, "too_close_to_tell": 1}, "on_each_pair's_order": {"agree": 9, "disagree": 2, "too_close_to_tell": 4}, "mean_difference": 0.69, "mean_absolute_difference_as_percent_of_the_mean_size": 80.1, "mean_absolute_difference_in_changes_between_members_as_percent_of_their_mean_size": 117.4}}}, {"quantity": "the reaction energy, in eV", "methods_and_checks": ["Plane-wave PAW DFT on slabs in VASP 6.6.1, with no zero-point terms. A learned potential proposed the structures, r²SCAN+rVV10 converged them, and any other method is a single point on those. This sort of step hasn't been checked against measurements. Where 17 of our saddles' energies from the gas were set against experiments, mostly for small molecules on silicon and metals, r²SCAN+rVV10 was off by 0.38 eV on average (70% of their mean size), and too low in 16. On the same structures the error was 0.30 eV (55%) in rev-vdW-DF2, 0.28 eV (51%) in RPBE. These checks, and any counts of repeated searches, are from calculations in our DFT code, another code. On our DFT code's structures for 81 cases, VASP's barriers and energies differed from that code's by a mean 0.016 eV in r²SCAN+rVV10 (1.4% of their mean size), by 0.009 eV or less in HSE06-D3(BJ) and RPBE (under 1%), and by 0.031 eV in rev-vdW-DF2 (3%). In the 38 quickest of 64 cases that were repeated whole, r²SCAN+rVV10's values differed by a median 0.013 eV (1%). But three of those searches ended with another path or site, and had values up to fourfold, or 1.5 eV, apart. RPBE has no dispersion term, so can put a state that dispersion binds, as it does a large adsorbed molecule, far too high. The methods' agreement is therefore also counted without it."], "members": [{"member": "HCOOH", "note": "It lies at whichever site of one amorphous patch its own search chose, so a difference from another member can be that of their sites.", "r²SCAN+rVV10": -0.6, "HSE06-D3(BJ)": -0.55, "rev-vdW-DF2": -0.52, "RPBE": -0.3}, {"member": "H₂O", "note": "It lies at whichever site of one amorphous patch its own search chose, so a difference from another member can be that of their sites.", "r²SCAN+rVV10": -0.5, "HSE06-D3(BJ)": -0.45, "rev-vdW-DF2": -0.45, "RPBE": -0.48}, {"member": "H₂S", "note": "Its own record lists a doubt. It lies at whichever site of one amorphous patch its own search chose, so a difference from another member can be that of their sites.", "r²SCAN+rVV10": 0.0, "HSE06-D3(BJ)": -0.08, "rev-vdW-DF2": -0.02, "RPBE": 0.02}, {"member": "MeOH", "note": "It lies at whichever site of one amorphous patch its own search chose, so a difference from another member can be that of their sites.", "r²SCAN+rVV10": -0.62, "HSE06-D3(BJ)": -0.57, "rev-vdW-DF2": -0.58, "RPBE": -0.44}, {"member": "N₂H₄", "note": "It lies at whichever site of one amorphous patch its own search chose, so a difference from another member can be that of their sites.", "r²SCAN+rVV10": -0.38, "HSE06-D3(BJ)": -0.35, "rev-vdW-DF2": -0.37, "RPBE": -0.08}, {"member": "aniline", "note": "Its own record lists a doubt. It lies at whichever site of one amorphous patch its own search chose, so a difference from another member can be that of their sites.", "r²SCAN+rVV10": -0.31, "HSE06-D3(BJ)": -0.38, "rev-vdW-DF2": -0.28, "RPBE": 0.26}], "agreement": {"margin": 0.03, "all methods but RPBE": {"on_each_member's_sign": {"agree": 5, "disagree": 0, "too_close_to_tell": 1}, "on_each_pair's_order": {"agree": 13, "disagree": 0, "too_close_to_tell": 2}}, "all methods": {"on_each_member's_sign": {"agree": 4, "disagree": 1, "too_close_to_tell": 1}, "on_each_pair's_order": {"agree": 10, "disagree": 3, "too_close_to_tell": 2}}, "HSE06-D3(BJ) against r²SCAN+rVV10": {"on_each_member's_sign": {"agree": 5, "disagree": 0, "too_close_to_tell": 1}, "on_each_pair's_order": {"agree": 13, "disagree": 0, "too_close_to_tell": 2}, "mean_difference": 0.005, "mean_absolute_difference_as_percent_of_the_mean_size": 13.7, "mean_absolute_difference_in_changes_between_members_as_percent_of_their_mean_size": 25.2}, "rev-vdW-DF2 against r²SCAN+rVV10": {"on_each_member's_sign": {"agree": 5, "disagree": 0, "too_close_to_tell": 1}, "on_each_pair's_order": {"agree": 14, "disagree": 0, "too_close_to_tell": 1}, "mean_difference": 0.0317, "mean_absolute_difference_as_percent_of_the_mean_size": 9.5, "mean_absolute_difference_in_changes_between_members_as_percent_of_their_mean_size": 15.4}, "RPBE against r²SCAN+rVV10": {"on_each_member's_sign": {"agree": 4, "disagree": 1, "too_close_to_tell": 1}, "on_each_pair's_order": {"agree": 11, "disagree": 3, "too_close_to_tell": 1}, "mean_difference": 0.232, "mean_absolute_difference_as_percent_of_the_mean_size": 57.7, "mean_absolute_difference_in_changes_between_members_as_percent_of_their_mean_size": 90.7}}}]}